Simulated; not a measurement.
{"formula": "BaMoO4", "space_group": "I4_1/a", "property": "surface energy and band edges", "of": {"face": "(1 0 1)", "termination": "Ba, with O at 0.26 Å beneath it as cut"}, "method": {"name": "r²SCAN on a slab, with HSE06 for the band edges that are marked so", "program": "dft", "known_error": "In our tests on ten faces, ionisation energies were on average 0.4 eV off in HSE06 and 0.8 in r²SCAN, and up to 1.1 and 1.7 too low (MgO), and seven faces' affinities 0.3 and 0.4 eV off on average, and up to 0.9 and 1.2; the surface energy is untested."}, "notes": ["The cut breaks 15.3 Ba–O (2.75 to 2.79 Å) bonds per nm², for the two new faces together.", "The slab is bare and stoichiometric. A learned potential (PET-OMat) chose its cut and starting positions, from which r²SCAN relaxed it, with its middle held. A reconstruction may have been missed.", "The remaining notes are on the crystal's structure and ground state.", "In a wide-gap oxide of Ti, V, Nb, Ta, Mo or W, the gap in r²SCAN is typically 0 to 15% below the measured edge of absorption, by our tests."], "caution": "The crystal's structure or ground state is in some doubt; see the notes after the results.", "values": {"surface_energy_J_per_m2": 0.54, "ionisation_energy_eV": 5.92, "electron_affinity_eV": 1.41, "ionisation_energy_hse06_eV": 6.67, "electron_affinity_hse06_eV": 1.08, "gap_at_face_eV": 4.51, "tensile_surface_stress_averaged_over_directions_N_per_m": 0.1, "outer_atoms_move_out_from_slab_middle_A": {"Ba": -0.28}}, "structure": {"origin_choice": 2, "cell": {"a": 5.615, "c": 12.761}, "sites": [["Ba", "4a", 0, 0.25, 0.125], ["Mo", "4b", 0, 0.25, 0.625], ["O", "16f", 0.1209, 0.0177, 0.7025]], "relaxed_in": "r²SCAN", "starting_structure": "a measured one from the Crystallography Open Database", "slab": {"atoms": 48, "thickness_A": 20.6, "surface_cell": {"a": 5.62, "b": 7.52, "gamma": 111.9}}}, "ground_state": {"method": "r²SCAN", "program": "dft", "energy_above_hull_meV_per_atom": 0, "magnetic_order": "none"}, "notes_on_the_results": {"notes": ["The remaining notes are on the crystal's structure and ground state.", "Learned potentials relaxed some other structures of this formula and put them higher, and DFT didn't calculate them, so one may still be lower."]}, "run_times": {"this_property": ["The learned potential PET-OMat, first guess at the structure, which DFT may not use (12 atoms): 8 s on 4 vCPUs (AMD EPYC).", "The learned potential PET-OMat, screening and relaxations of candidate slabs, 3 runs (at most 128 atoms): from 83 s (1 face) to 7.3 min (14 faces) on 16 vCPUs (Intel Xeon), summing to 10 min.", "r²SCAN relaxation in a fixed cell, 6 runs (9 k-points, cell with vacuum): from 18 s (24 atoms, 4 steps) to 5.8 min (60 atoms, 7 steps) on 16 vCPUs (AMD EPYC), summing to 11 min.", "r²SCAN single point, 7 runs: from 9 s (12 atoms, 4×4×4 k-mesh) to 98 s (24 atoms, 16 k-points, cell with vacuum) on 4 vCPUs, summing to 4.7 min.", "r²SCAN single point, 5 runs (cell with vacuum): from 10 s (36 atoms, 12 k-points) to 54 s (60 atoms, 9 k-points) on 16 vCPUs (AMD EPYC), summing to 2.1 min.", "r²SCAN single point with band energies, 3 runs (cell with vacuum): from 27 s (36 atoms, 16 k-points, bands at 38 k-points) to 95 s (48 atoms, 12 k-points, bands at 29 k-points) on 16 vCPUs, summing to 2.9 min.", "r²SCAN single point with band energies (12 atoms, 32 k-points, bands at 1 k-point): 6 s on 4 vCPUs (Intel Xeon).", "HSE06 single point with band energies (12 atoms, 32 k-points, bands at 1 k-point): 41 s on 16 vCPUs (Intel Xeon).", "HSE06 single point, 3 runs (cell with vacuum): from 5.2 min (24 atoms, 9 k-points) to 21 min (36 atoms, 4 k-points) on 16 vCPUs (Intel Xeon), summing to 34 min.", "Together these used 17 vCPU-hours.", "These runs were for 3 cuts of its faces together."]}}